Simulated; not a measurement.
{"title": "A matched pair for the selective deposition of HfO₂: Hf(MeCp)₂Me(OMe), with no inhibitor, on oxidised Ru and on SiO₂", "precursor": "Hf(MeCp)₂Me(OMe) [methoxo(methyl)bis(methylcyclopentadienyl)hafnium]", "series": ["Selective deposition: Hf(MeCp)₂Me(OMe) [methoxo(methyl)bis(methylcyclopentadienyl)hafnium], with no inhibitor, on two surfaces. The first is each member in turn, and the second is amorphous SiO₂ with 4.1 OH per nm²", "Selective deposition: each precursor, with no inhibitor, on two surfaces. The first is a disordered RuO₂ layer on Ru(0001), with 3.8 OH per nm² (a model of ruthenium's native oxide), and the second is amorphous SiO₂ with 4.1 OH per nm²"], "method": "Plane-wave PAW DFT, on periodic slabs. Learned potentials quenched any glass and proposed the poses and paths, and r²SCAN+rVV10 refined the lowest, so it gives the structures, bond lengths and charges. The other functionals' energies are single points on those structures, with hybrids only where the slab has a gap. A lower pose or path may exist, and only a few sorts of first reaction were searched.", "known_errors": "Such calculations failed our test of whether they predict a measured selectivity. A kinetic rule, which we fixed beforehand, turned their energies into a call of growth on one surface, on the other, or with no selectivity. It was right for 22 of 50 published cases (44%), where always saying “no selectivity” is right for 25. Of the 25 selective cases it got 6 and had 3 backwards, and it called 9 of the other 25 selective. Where all the functionals agreed it was right for 19 of 38. On 24 further cases it got 11, as does that same guess. This tests the slabs, the energies and that rule together, and says nothing of any one energy's accuracy. The simpler comparisons of rates that are given here weren't tested themselves, and neither they nor the methods' agreement should be read as a forecast of whether or where a film grows. Each surface is one small, ideal patch, which is taken to stay as it is. A rate is that of the most reactive site that was found, however scarce, so a face with few such sites can seem as reactive as one with many. Steps, grain boundaries, dirt, later reactions, the precursor's decomposition in the gas and the growth of nuclei are left out, so a ratio of first steps' rates isn't a film's selectivity. This method's transition states missed our check against measurements: r²SCAN+rVV10 put 18 of 19, mostly of small molecules on silicon and metals, lower against the gas than experiments do, and was off by 0.38 eV on average (76% of their mean size, or 3.7 decades in a rate at 250 °C), and rev-vdW-DF2 by 0.30 eV (59%). A second check judged r²SCAN+rVV10's mean errors by pass marks that we fixed beforehand. Its measurements are mostly of small molecules, and its desorptions mostly of weakly bound ones, near 200 K. The 55 free-energy barriers to desorption from metals were 22% off, mostly too high, which passes, but is no better than guessing one value for all (rev-vdW-DF2 was 30% off, mostly too low, and misses). Without Au and Ag r²SCAN+rVV10's error is 32%, which would miss. The 31 on bare oxides and graphite were 18% off, which passes (rev-vdW-DF2 was 29% off, and misses). The 20 prefactors of desorption were 1.5 decades off, mostly too high, which only just passes, but is no better than guessing one value for all. The 16 free-energy barriers to a first reaction on metals were 26% off, mostly too low, which misses (rev-vdW-DF2 was 26% off, mostly too low, and misses). The 14 free-energy barriers to a layer's decomposition on metals were 51% off, mostly too high, which misses, and is no better than guessing one value for all (rev-vdW-DF2 was 50% off, and misses). The worst was four times too high, in a perfect layer that left its fragments no free site, and 3 more layers gave no value. The 10 chances that a precursor reacts at a collision were 4.2 decades off, too high in 8, which misses, and is no better than guessing one value for all (rev-vdW-DF2 was 4.0 decades off, too high in 8, and misses). About half of those references are our estimates from the dose that saturates a face, whereas the calculation is for its best site. The 12 chances that H₂ or CH₄ reacts at a collision with a metal were 1.6 decades off, too high in 12, which passes (rev-vdW-DF2 was 1.0 decades off, too high in 10, and passes). The 43 full layers' densities were 27% off, which misses. On metals the outcome was right for 42 of 43 molecules that react on heating, and 18 of 27 that leave whole, which misses. Another 5 of its slowest cases hadn't ended. No rate was checked for a precursor of Mo, Ru or Hf, on a native oxide, or for any precursor on a layer. The SiO₂ slab isn't in its lowest form. The values here count from the slab as it was prepared, unless they say otherwise.", "definitions": "Energies are electronic ones, in eV, with no zero-point term. A binding energy, a top and a reaction energy count from the surface and the molecule apart, and are negative where they lie lower. A reaction's top is its highest saddle, or what stands in for one, and its products may lie higher still. Its barrier is that top above the whole molecule's bound state, as it's given. No barrier was searched between that state and the gas or a path's start, so the desorption barrier is taken as the binding's size. A reaction's values are those of the site where its path was followed, and its product may lie lower at another. A table of the fastest reaction's rates takes each method's own fastest at each temperature. A star marks what is bound to the surface, and ·H a molecule or ligand that has taken up a hydrogen.", "rates": {"about": "Rates are by transition-state theory, from each named method's energies on r²SCAN+rVV10's structures, with a value for each temperature. The spread is the range of the methods' logarithms. rev-vdW-DF2 and optB88-vdW are close kin, so their agreement shows little. Gases are ideal, with their translation, rigid rotation, symmetry number and spin. Calculated vibrations are r²SCAN+rVV10's harmonic ones, of the whole molecule and of the surface's light atoms that it engages. A small imaginary one counts as real, and any under 50 cm⁻¹ is raised to that. Estimated vibrations come from a rule of ours, which turns a gas's rigid motions into soft vibrations and is fitted to calculated ones, so their prefactors are only typical ones. On 919 calculated states, most of them outside that fit, it misses the free energy's thermal part by 12% on average (about 13-fold in a rate at 280 °C), and by far more with bulky ligands, so it's shifted to match a like calculated state where there is one. Every site is taken to cover 0.2 nm², to match the calculated one, to ignore its neighbours and to trap each molecule that strikes it while it's empty. Desorption follows from that by detailed balance. “At once” marks a constant over kT/h, about 10¹³ s⁻¹, where this theory fails and no spread is given. A reaction's rate is how fast an unreacted site is converted for good, if that were its only reaction. A product can fall back until its by-product leaves, or until a further step uses it up, which is assumed to take a second. Only the time that a site spends unreacted is counted, unless a reaction's note says otherwise, so a rate can exceed that step's. The rate includes the wait for a molecule, so it can't exceed the collisions, and methods that all reach that limit may still differ on the barrier. Tunnelling, other conformers and a weakly bound molecule's free gliding are left out, so the spread isn't the whole error. These are single steps on an ideal face, and not rates of growth.", "celsius": [150, 250, 350], "pressures_Pa": {"precursor": 10}}, "surfaces": {"oxidised Ru": {"is": "a disordered RuO₂ layer on Ru(0001), with 3.8 OH per nm² (a model of ruthenium's native oxide)", "note": "This is one patch of 1.6 nm², whose sites differ from each other and from other patches', and it has many forms of much the same energy. Its thickness and oxygen content were set, and not calculated. In r²SCAN+rVV10 some of its Ru have weak moments, which weren't checked against a measurement.", "work_function_eV": {"r²SCAN+rVV10": 5.54}}, "SiO₂": {"is": "amorphous SiO₂ with 4.1 OH per nm²", "note": "This is one patch of 1.5 nm² of one glass, whose sites differ from each other and from other patches'. It has strained small rings, and hollows about 5 Å deep.", "its_form_here": "These are the values of another form of the surface, 0.02 eV below the prepared one in r²SCAN+rVV10, to which it relaxed once a molecule was taken off.", "slab's_band_edges_from_the_vacuum_eV": {"r²SCAN+rVV10": {"highest_filled": -7.93, "lowest_empty": -1.73}, "HSE06-D3(BJ)": {"highest_filled": -8.87, "lowest_empty": -1.54}}}}, "precursor_on_the_clean_surfaces": {"oxidised Ru": {"cell": "1.57 nm², 132 atoms before the gas, 1×1 k-points and 540 eV", "doubts": ["Some of these results are doubtful; see the notes after them."], "whole_molecule": {"held_by": "1 bond between its Hf and the face's O and 1 bond between its O and the face's Ru", "shortest_distances_Å": {"its Hf to the face's O": 2.23, "its O to the face's Ru": 1.96}, "its_most_stretched_bond": "Hf–O, by 17%", "bader_charge_of_the_bound_molecule_e": 0.39, "binding_energy_eV": {"r²SCAN+rVV10": -1.8, "rev-vdW-DF2": -1.1, "optB88-vdW": -1.46, "spread": "0.70 eV (39%)"}, "vibrations": "calculated", "desorption": {"log10_prefactor_per_second_at_250_C": 21.5, "log10_rate_constant_per_second": {"r²SCAN+rVV10": [1.7, 5.5, 8.1], "rev-vdW-DF2": [10.1, 12.3, "at once"], "optB88-vdW": [5.8, 8.8, 10.8], "spread": [8.4, 6.8, null]}}}, "fastest_reaction_by_r²SCAN+rVV10_at_250_C": {"equation": "Hf(MeCp)₂Me(OMe) → Hf(MeCp)₂(OMe)* + Me*", "doubts": ["Some of these results are doubtful; see the notes after them."], "sort": "scission of its Hf–Me bond", "lengths_at_its_top_Å": {"Hf–C, parting": 2.54}, "bader_charge_of_the_gas's_atoms_at_its_end_e": 0.75, "barrier_eV": {"r²SCAN+rVV10": 0.15, "rev-vdW-DF2": -0.18, "optB88-vdW": -0.15, "spread": "0.33 eV (220%)"}, "reaction_energy_eV": {"r²SCAN+rVV10": -2.67, "rev-vdW-DF2": -2.26, "optB88-vdW": -2.64, "spread": "0.41 eV (15%)"}, "vibrations": "calculated", "notes_on_the_results": {"doubts": ["Its saddle is very loose, or another motion's."]}}, "other_reactions": [{"equation": "O–H* + Hf(MeCp)₂Me(OMe) → O–Hf(MeCp)₂(OMe)* + CH₄", "doubts": ["Some of these results are doubtful; see the notes after them."], "r²SCAN+rVV10": {"reaction_energy_with_the_by_product_in_the_gas_eV": -2.55, "the_same_with_the_product_settled_to_a_lower_form_which_the_rates_do_not_use_eV": -2.75}, "notes_on_the_results": {"doubts": ["Its path passes through a minimum at -2.67 eV in r²SCAN+rVV10, and its rate includes the wait there, with another state's vibrations standing in for that minimum's.", "Another proposed path, which might be lower, came to nothing in DFT."]}}, {"equation": "Hf(MeCp)₂Me(OMe) → C₁₄H₁₉HfO* + H*, by C–H scission", "no_result": "DFT followed it, but its top, its product or its rate was unsound, so its values are left out. As calculated it wasn't clearly faster than those that are given, though it might be."}, {"equation": "Hf(MeCp)₂Me(OMe) → HfC₁₃H₁₇O* + CH₃*", "doubts": ["Some of these results are doubtful; see the notes after them."], "r²SCAN+rVV10": {"reaction_energy_eV": -3.42}, "notes_on_the_results": {"doubts": ["Its reaction energy is that of a lower form of the product, to which no way was calculated."]}}], "notes_on_the_results": {"doubts": ["The face has rearranged under the bound molecule, in that 1 of its Ru–O bonds parted. The binding includes that, and no barrier to it was searched for.", "In r²SCAN+rVV10 the sizes of the face's moments grow by 3 μB in all under the bound molecule, and the binding includes that change."]}}, "SiO₂": {"cell": "1.45 nm², 101 atoms before the gas, 1×1 k-points and 540 eV", "whole_molecule": {"held_by": "1 hydrogen bond between its O and the face's H", "shortest_distances_Å": {"its O to the face's H": 1.56}, "its_most_stretched_bond": "Hf–O, by 4%", "bader_charge_of_the_bound_molecule_e": 0.09, "binding_energy_eV": {"r²SCAN+rVV10": -1.55, "rev-vdW-DF2": -1.45, "optB88-vdW": -1.84, "HSE06-D3(BJ)": -1.7, "ωB97M-V": -1.61, "spread": "0.39 eV (25%)"}, "vibrations": "calculated", "desorption": {"log10_prefactor_per_second_at_250_C": 20.0, "log10_rate_constant_per_second": {"r²SCAN+rVV10": [2.6, 6.0, 8.2], "rev-vdW-DF2": [3.8, 6.9, 9.0], "optB88-vdW": [-0.9, 3.1, 5.8], "HSE06-D3(BJ)": [0.8, 4.5, 6.9], "ωB97M-V": [1.9, 5.4, 7.7], "spread": [4.7, 3.8, 3.2]}}}, "fastest_reaction_by_r²SCAN+rVV10_at_250_C": {"equation": "O–H* + Hf(MeCp)₂Me(OMe) → O–Hf(MeCp)₂(OMe)* + CH₄", "doubts": ["Some of these results are doubtful; see the notes after them."], "sort": "exchange of its Me with the face's O–H", "lengths_at_its_top_Å": {"O–H, parting": 1.29, "Hf–C, parting": 2.41, "H–C, forming": 1.38, "Hf–O, forming": 3.57}, "barrier_eV": {"r²SCAN+rVV10": 0.81, "rev-vdW-DF2": 0.73, "optB88-vdW": 0.78, "HSE06-D3(BJ)": 0.91, "ωB97M-V": 1.0, "spread": "0.27 eV (33%)"}, "reaction_energy_with_the_by_product_in_the_gas_eV": {"r²SCAN+rVV10": -2.88, "rev-vdW-DF2": -2.74, "optB88-vdW": -3.15, "HSE06-D3(BJ)": -2.94, "ωB97M-V": -2.95, "spread": "0.41 eV (14%)"}, "desorption_barrier_of_the_by_product_eV": "The products lie under 0.1 eV higher apart than where the path ended, which may be a strained state.", "vibrations": "calculated and estimated", "log10_prefactor_per_second_at_250_C": 12.4, "notes_on_the_results": {"doubts": ["Another proposed path, which might be lower, came to nothing in DFT."]}}, "other_reactions": [{"equation": "O–H* + Hf(MeCp)₂Me(OMe) → O–Hf(MeCp)₂Me* + MeOH", "r²SCAN+rVV10": {"reaction_energy_with_the_by_product_in_the_gas_eV": -1.07}}]}}, "comparison": {"about": "These are calculated steps on ideal slabs, and no forecast of whether or where a film grows, even where the methods agree. A rule that we built on such steps called 22 of 50 published cases of selective deposition rightly (44%), where always saying “no selectivity” gets 25. What follows comes from the same states as the rates above. The precursor's uptake is how often an empty site gains it for at least a second. Where the bound molecule stays that long, every collision is assumed to count, less any that a calculated saddle before that state turns back. Otherwise it's the collisions times the chance of its likeliest reaction that leaves its central atom there. It has a range where a product can fall back or carry that atom off, or where the whole molecule, if it ignored its neighbours, would fill most sites but leaves within a second, as the further step that uses that state up takes a second or no time. Where r²SCAN+rVV10 has a by-product leave within that second, its calculated exit is the further step, and gives no range.", "log10_of_the_precursor's_uptake_on_oxidised Ru_over_that_on_SiO₂": {"r²SCAN+rVV10": [0.1, 0.8, 1.8], "rev-vdW-DF2": [0.1, 0.9, 1.9], "optB88-vdW": [0.0, 0.0, 0.1], "spread": [0.1, 0.9, 1.8]}, "at_250_C": "By r²SCAN+rVV10, on oxidised Ru the precursor is taken up by reacting (O–H* + Hf(MeCp)₂Me(OMe) → O–Hf(MeCp)₂(OMe)* + CH₄), at about 10^4 s⁻¹. On oxidised Ru the uptake is that into a deep minimum on that path, from which the rest of the reaction can be far slower. On SiO₂ the precursor is taken up by reacting (O–H* + Hf(MeCp)₂Me(OMe) → O–Hf(MeCp)₂(OMe)* + CH₄), at about 10^3 s⁻¹. Its calculated uptake is within tenfold on the two by all 3 methods. It's over 1 s⁻¹ on both by all 3 methods."}, "run_times": {"about": "Measured hours of all the calculations that this pair draws on, most of which other records share. A card is a GPU.", "programs": ["dft", "dft", "PET-MAD-S 1.6.0", "PET-OMat-S 1.0.0", "dft-python", "simple-dftd3 1.7"], "r²SCAN+rVV10": {"core_hours": 3316.51, "card_hours": 0.36}, "rev-vdW-DF2": {"core_hours": 142.83}, "optB88-vdW": {"core_hours": 213.69}, "HSE06-D3(BJ)": {"core_hours": 0.08, "card_hours": 0.05}, "ωB97M-V": {"core_hours": 0.22, "card_hours": 0.12}, "searches, and other runs": {"core_hours": 1273.38, "card_hours": 0.1}}}